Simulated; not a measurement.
{"formula": "LaCo3Sn2", "space_group": "P6_3/mmc", "property": "magnetocrystalline anisotropy and orbital moments", "method": {"name": "r²SCAN with spin–orbit coupling, in the projected form, by second variation, summed by tetrahedra", "program": "dft", "known_error": "On 20 ferromagnetic metals in our tests, given their measured structures and orders, it had the measured easy direction for 16 and the anisotropy constant within a factor of two for 10, but another order can reverse its sign. r²SCAN has no unique form for spins that can tilt. On 60 random magnets with small cells, in the DFT code but with smearing, older PAW data and coarser k-meshes, the spin–orbit part in its multicollinear form, which we trust less, differed from the projected form's by a median of 21%, and had the other sign for 6. In the projected form, second variation came within 10% of self-consistent runs for 56 of the 58 of those that had both."}, "notes": ["The anisotropy is for 0 K, and includes the dipolar energy. We haven't tested the orbital moments against measurements.", "The remaining notes are on the crystal's structure and ground state.", "r²SCAN puts the magnetic metals Cr, Fe and Co too low in energy beside many of their compounds, so one that has been made can seem unstable, most of all where that element is among its competing phases.", "r²SCAN can give a metal moments that are too large, or that the real one lacks, and can choose the wrong order."], "caution": "The crystal's structure or ground state is in some doubt; see the notes after the results.", "structure": {"cell": {"a": 4.19, "c": 15.451}, "sites": [["La", "2b", 0, 0, 0.25], ["Co", "2a", 0, 0, 0], ["Co", "4f", "1/3", "2/3", 0.0525], ["Sn", "4f", "1/3", "2/3", 0.6112]], "relaxed_in": "r²SCAN", "starting_structure": "a guess, made by putting other elements into a known structure and scaling its cell"}, "values": {"anisotropy_constant_MJ_per_m3": -0.55, "anisotropy_energy_meV_per_magnetic_atom": -0.13, "easy_plane_at_right_angles_to": "c", "direction_is_clear_of_the_k_point_error": true, "orbital_moments_μB": {"spins along c": {"Co1": 0.087, "Co2": 0.075}, "spins along a": {"Co1": 0.082, "Co2": 0.082}}}, "ground_state": {"method": "r²SCAN", "program": "dft", "energy_above_hull_meV_per_atom": 184, "magnetic_order": "antiferromagnetic", "kind_of_order_is_decided_in_this_method": false}, "notes_on_the_results": {"notes": ["In the calculated order, spins are parallel out to 5.10 Å, and opposed in all of the Co2–Co2 pairs at 6.10 Å and in none of the Co1–Co2 pairs at 6.45 Å. An element's sites are numbered as they come in the structure. The real crystal's pattern can be another.", "Spin–orbit coupling is added to the collinear state by second variation. In r²SCAN the spin moments within atomic spheres are Co1 ±2.13, Co2 ±1.54 μB.", "The spins lie in the plane at right angles to c. Along c they cost 0.133 meV per magnetic atom more, so K = −0.55 MJ/m³, to within about 0.02 from the k-points and how they are summed.", "In meV per magnetic atom, the energy along a less that along c is made of −0.079 from spin–orbit coupling in second variation with smearing, +0.003 from removing the smearing and −0.058 from the dipolar fields between the atoms (without a sample's shape). Half the change in each element's spin–orbit energy is La −0.038, Co −0.072, Sn +0.038. That splits what two elements cause together equally between them, and would add up to the first part if second order were exact.", "Orbital moments are means over a site's atoms, projected on orthogonalised (Löwdin) atomic orbitals, in second variation, and positive where parallel to the atom's spin.", "The dipolar part is summed over the spin density of the run without spin–orbit coupling. It leaves out each atom's field on itself, taking an atom to be all the points that lie nearest to it.", "In its projected form, r²SCAN sees the spin density only along the direction that is being tested, so a tilt of the spins away from that direction has no exchange field.", "The finest k-mesh has 1,944 points. The directions' energies are summed on it by tetrahedra, which have no smearing but converge more slowly with the k-mesh. The density, the spin and orbital moments and the elements' shares have a Gaussian smearing of 0.1 eV. The PAW data and the cutoff, of 561 eV, are the defaults of the DFT code.", "The remaining notes are on the crystal's structure and ground state.", "The magnetic order is undecided, since the lowest states are too close to rank with confidence."]}, "run_times": {"this_property": ["r²SCAN single point (12 atoms, 243 k-points, spin-polarised): 46 s on 4 vCPUs (Intel Xeon).", "NumPy and SciPy, dipolar sum over the spin density: 10 s on 4 vCPUs (Intel Xeon).", "r²SCAN single point with force-theorem magnetic anisotropy, continued from the converged state (12 atoms, 243 k-points, 1,944-point k-mesh for the non-self-consistent bands, spin-polarised): 5.0 min on 4 vCPUs (Intel Xeon).", "Together these used 24 vCPU-minutes."]}}